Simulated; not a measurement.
{"formula": "CaPd3Ti4O12", "space_group": "Im-3", "property": "elastic stiffness", "method": {"name": "r²SCAN, from the stresses under strains of about 1% with the atoms relaxed, at 0 K", "program": "dft", "known_error": "In our tests of r²SCAN on semiconductors and insulators without moments, the bulk modulus was typically 6% from the measured one (167 crystals), and the shear modulus 4%, mostly too high (57)."}, "notes": ["The constants are the independent ones, in Voigt's notation.", "The first three moduli are a polycrystal's, as Hill's means of Reuss's and Voigt's bounds, and they give the sound speeds and the Debye temperature. The hydrostatic bulk modulus is a single crystal's, in the limit of zero pressure. The minimum conductivity is Cahill's estimate of what vibrations alone would carry in the same solid fully disordered, at high temperature, and isn't the crystal's.", "An elastically stable crystal can still have unstable vibrations.", "The remaining notes are on the crystal's structure and ground state.", "The measured crystal that matches it was made under high pressure, and may be only metastable at normal pressure."], "caution": "The crystal's structure or ground state is in some doubt; see the notes after the results.", "structure": {"cell": {"a": 7.494}, "sites": [["Ca", "2a", 0, 0, 0], ["Pd", "6b", 0, 0.5, 0.5], ["Ti", "8c", 0.25, 0.25, 0.25], ["O", "24g", 0, 0.179, 0.2947]], "relaxed_in": "r²SCAN", "starting_structure": "a measured one from the Crystallography Open Database"}, "values": {"bulk_modulus_GPa": 232, "shear_modulus_GPa": 107, "young_modulus_GPa": 279, "poisson_ratio": 0.3, "elastically_stable": true, "elastic_constants_GPa": {"C11": 405, "C12": 146, "C44": 94.2}, "density_g_per_cm3": 5.86, "hydrostatic_bulk_modulus_GPa": 232, "bulk_modulus_bounds_GPa": [232, 232], "shear_modulus_bounds_GPa": [106, 108], "universal_anisotropy_index": 0.13, "bulk_over_shear_modulus": 2.17, "young_moduli_along_x_y_z_GPa": [328, 328, 328], "linear_compressibilities_along_x_y_z_per_TPa": [1.43, 1.43, 1.43], "longitudinal_sound_speed_km_per_s": 8.0, "transverse_sound_speed_km_per_s": 4.27, "mean_sound_speed_km_per_s": 4.78, "debye_temperature_K": 649, "minimum_lattice_thermal_conductivity_W_per_m_K": 1.9}, "ground_state": {"method": "r²SCAN", "program": "dft", "energy_above_hull_meV_per_atom": 80, "magnetic_order": "none"}, "notes_on_the_results": {"notes": ["The remaining notes are on the crystal's structure and ground state.", "In our tests on compounds of Rh, Ir, Pd, Pt or Au with oxygen or a halogen, so narrow a gap in r²SCAN was typically 45 to 65% narrower than HSE06's, which may itself be too wide."]}, "run_times": {"this_property": ["r²SCAN relaxation in a fixed cell for the elastic constants, 2 runs (20 atoms, 256 k-points, 4 steps): 29 to 32 s each on 16 vCPUs (AMD EPYC)."]}}